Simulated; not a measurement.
{"formula": "Sn2Ta2O7", "space_group": "Fd-3m", "property": "a calculation that gave no result", "of": "the paramagnet's gap, local moments and mass enhancement, from its d electrons' repulsion", "method": {"name": "DFT+DMFT, starting from the crystal as relaxed in r²SCAN", "program": "Quantum ESPRESSO 7.5", "settings": {"double_counting": "following", "bands": "pbesol", "kelvin": 600, "anion_u": true}, "in_general": "Dynamical mean-field theory solves open d shells' density–density repulsion by quantum Monte Carlo, without magnetic order, spin–orbit coupling or correlations between atoms. It starts from DFT, with a fixed U lowering anions' p levels. U is from linear response (±0.5 eV), and J 70% of the atom's. Gaps are mostly within 1 eV of measurement (Fe₂O₃'s is nearly doubled), γ within about threefold. Some Mott insulators stay metallic. This calculation starts from PBEsol's bands. In our tests its gaps on r²SCAN's and PBEsol's bands differed by up to about 0.8 eV, either way. On r²SCAN's its γ was lower in 9 of 10 metals, typically by 15%, and so further below measurement in 8. On r²SCAN's bands over a third of the high-spin oxides of Mn, Fe and Co didn't settle, and so got no values. On PBEsol's, the fluoride MnF₂'s gap is 2 to 4 eV too narrow. Quantum ESPRESSO gives the bands and U. TRIQS gives the orbitals and lattice sums, and w2dynamics the Monte Carlo, which TRIQS repeats. Our own scripts run the loop, fit the self-energy, and derive gaps, masses and γ."}, "notes": ["Its times may leave out other runs that it had begun."], "structure": {"origin_choice": 2, "cell": {"a": 10.629}, "sites": [["Sn", "16c", 0, 0, 0], ["Ta", "16d", 0.5, 0.5, 0.5], ["O", "8a", 0.125, 0.125, 0.125], ["O", "48f", 0.4377, 0.125, 0.125]], "relaxed_in": "r²SCAN", "starting_structure": "a calculated one from the Materials Project"}, "notes_on_the_results": {"notes": ["In PBEsol without spin, the d shell of Ta has under 0.25 states in the nearest 1.5 eV of the filled bands or of the empty ones. That is this method's cut-off, so it finds no open shell to correlate."]}, "run_times": {"this_calculation": ["Quantum ESPRESSO, PBEsol ground state with its orbital projections (22 atoms): 46 s on 16 vCPUs (AMD EPYC)."]}}